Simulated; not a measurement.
{"formula": "SrPdZn2In", "space_group": "Imm2", "property": "Bader charges", "method": {"name": "r²SCAN, with Bader's analysis of the density", "program": "our DFT code", "known_error": "In our tests on over 100 crystals, our DFT code's and VASP's mean charges of an element differed by 0.01 e in the median, and by about 0.3 e at most, in perchlorates, where our DFT code's match a calculation with all the electrons."}, "notes": ["Sites are numbered by element in the order of the structure's list, and are given only where an element's atoms differ by 0.05 e or more.", "A Bader charge is not an oxidation state: in a salt it's usually smaller, and in an alloy it also counts how the atoms share the space.", "Our own script averages the atoms' charges, and gives any maximum of the density on a bond between two like atoms of a non-metal or metalloid to those atoms.", "Electrons between the atoms, as in an electride, count as an atom's unless the density has a maximum there."], "values": {"mean_charges_e": {"Sr": 1.4, "Pd": -1.03, "Zn": -0.2, "In": 0.02}, "charges_of_unlike_sites_e": {"Zn1": -0.36, "Zn2": -0.04}, "mean_basin_volumes_Å3": {"Sr": 19.6, "Pd": 25.7, "Zn": 20.0, "In": 23.9}}, "structure": {"cell": {"a": 4.382, "b": 4.394, "c": 11.333}, "sites": [["Sr", "2a", 0, 0, 0], ["Pd", "2a", 0, 0, 0.3875], ["Zn", "2a", 0, 0, 0.6104], ["Zn", "2b", 0, 0.5, 0.2568], ["In", "2b", 0, 0.5, 0.7514]], "relaxed_in": "r²SCAN", "starting_structure": "a calculated one from the Alexandria database"}, "ground_state": {"method": "r²SCAN", "program": "our DFT code", "energy_above_hull_meV_per_atom": 88, "magnetic_order": "none"}, "run_times": {"this_property": ["Our DFT code, r²SCAN single point with Bader charges (5 atoms, 864 k-points): 40 s on 4 vCPUs (AMD EPYC)."]}}